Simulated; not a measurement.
{"formula": "LaCuGe", "space_group": "P6_3/mmc", "property": "band gap", "method": {"name": "HSE06, without phonons or spin–orbit coupling", "program": "dft", "known_error": "In our tests HSE06 closed several narrow gaps, of up to 0.3 eV, and an optical one of 0.75 eV. A zero can also be false where the real crystal has a lower symmetry."}, "caution": "The crystal's structure or ground state is in some doubt; see the notes after the results.", "values": {"band_gap_eV": 0.0}, "structure": {"cell": {"a": 4.309, "c": 8.222}, "sites": [["La", "2a", 0, 0, 0], ["Cu", "2c", "1/3", "2/3", 0.25], ["Ge", "2d", "1/3", "2/3", 0.75]], "relaxed_in": "r²SCAN", "starting_structure": "a calculated one from the Alexandria database"}, "ground_state": {"method": "r²SCAN", "program": "dft", "energy_above_hull_meV_per_atom": 0, "band_gap_eV": 0.0, "magnetic_order": "none"}, "notes_on_the_results": {"notes": ["The remaining notes are on the crystal's structure and ground state.", "Learned potentials relaxed some other structures of this formula and put them higher, and DFT didn't calculate them, so one may still be lower."]}, "run_times": {"this_property": ["HSE06 single point with band energies (6 atoms, 196 k-points, bands at 5 k-points): 26 s on 16 vCPUs (AMD EPYC)."]}}